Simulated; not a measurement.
{"formula": "Cr2Fe3Ge2", "space_group": "R3m", "property": "optical response and colour of a metal", "method": {"name": "r²SCAN", "program": "dft", "known_error": "In our tests on 21 metals, its reflectance near 633 nm missed the measured one by 4 percentage points in the median, but by 19 to 28 in copper, TiN and AuAl₂, and in an earlier test by 38 in VN."}, "notes": ["The spectrum is that of independent particles, without local fields or spin–orbit coupling. The free electrons' damping isn't calculated, but taken as 0.1 eV. The transitions between bands are smeared by 0.1 eV, and their lifetimes, which would smooth peaks and dips, are left out.", "A reflectance is a flat surface's at normal incidence, and the colour is that of its mirror reflection in daylight. They and ε are means over polarisations. The film is free-standing and has that mean ε, and the sunlight is AM1.5G. The sphere is far smaller than the wavelength, and a value for a range is a mean over photon energy.", "These are the figures of the magnetic order that is given, and can change much with that order. The plasma energy and colour can be far off if the moments are false.", "The lowest plasmon is taken as the first energy at which ε₁ rises through zero with an ε₂ under 2, or under 5 if that zero is sharp. The strongest peak of energy loss can lie far higher. Over 8 eV ε₁ often grazes zero, so the plasmon can be many eV wide, and another zero could have counted. Its energy hasn't been tested against measurement.", "The remaining notes are on the crystal's structure and ground state.", "r²SCAN puts the magnetic metals Cr, Fe and Co too low in energy beside many of their compounds, so one that has been made can seem unstable, most of all where that element is among its competing phases.", "r²SCAN can give a metal moments that are too large, or that the real one lacks, and can choose the wrong order."], "caution": "The crystal's structure or ground state is in some doubt; see the notes after the results.", "values": {"unscreened_plasma_energy_of_free_electrons_eV": 2.43, "least_unscreened_plasma_energy_over_polarisations_eV": 1.46, "polarisation_of_plasmon_and_onset": "across c", "lowest_plasmon_eV": 18.49, "interband_onset_eV": null, "reflectance_percent": {"450 nm": 52, "550 nm": 54, "633 nm": 56, "650 nm": 55}, "permittivity_at_633_nm": {"ε1": 2.5, "ε2": 25}, "interband_ε2": {"0.5 eV": 68, "0.75 eV": 53, "1 eV": 35, "1.25 eV": 33, "1.5 eV": 28, "2 eV": 25, "3 eV": 15, "5 eV": 11}, "colour_CIELAB": {"L*": 78, "a*": 3, "b*": 3, "C*": 4}, "sunlight_absorbed_by_an_opaque_piece_percent": 44, "daylight_through_a_10_nm_film_percent": 22, "width_of_hyperbolic_range_eV": 0.0, "absorption_of_a_small_sphere_in_water_um2_per_um3": {"400 to 700 nm": 14, "700 to 1350 nm": 4.3}, "mean_interband_ε2_from_800_to_2500_nm": 41}, "structure": {"cell": {"a": 4.092, "c": 19.329}, "sites": [["Cr", "3a", 0, 0, 0], ["Cr", "3a", 0, 0, 0.4382], ["Fe", "3a", 0, 0, 0.1406], ["Fe", "3a", 0, 0, 0.5716], ["Fe", "3a", 0, 0, 0.8602], ["Ge", "3a", 0, 0, 0.2665], ["Ge", "3a", 0, 0, 0.7252]], "relaxed_in": "r²SCAN", "starting_structure": "a calculated one from the Open Quantum Materials Database"}, "ground_state": {"method": "r²SCAN", "program": "dft", "energy_above_hull_meV_per_atom": 83, "magnetic_order": "ferrimagnetic", "kind_of_order_is_decided_in_this_method": false}, "notes_on_the_results": {"notes": ["The free electrons' plasma energy is 2.43 eV (2.8 across c and 1.5 along c). The plasmon is given for light polarised across c, where the crystal conducts best. That polarisation's ε₁ first rises through zero at 0.25 eV, but with an ε₂ of 78 that is too damped to count as a plasmon. The lowest zero that is sharp, or has little loss, is the plasmon at 18.49 eV.", "Up to 8 eV, the mean ε₂ of the transitions between bands has a local peak of 69 at 0.5 eV. For light polarised across c, the ε₂ of the transitions between bands is already over 1 at 0.3 eV, the lowest energy that is looked at, so no onset is given. A clear window, in which it stays under 1 just above the plasmon, is looked for only where the plasmon lies under 5 eV.", "The absorption of a small sphere of it in water has no strong, clear peak between 0.5 and 5 eV, but rises to 47 μm² per μm³ by 5 eV. The sphere's plasmon needs ε₁ near −3.5 and a small ε₂.", "From 0.74 eV to 1.01 eV, ε₁ is negative for one polarisation and positive for another, and that is the widest of several such stretches. But to count as hyperbolic it has to be larger in size than ε₂ in both, and no such range is 0.05 eV wide. Within that stretch it comes nearest at 0.84 eV, where ε is −3.5 + 49i across c and 20 + 38i along c.", "The remaining notes are on the crystal's structure and ground state.", "The crystal's relaxation moved far from the starting structure.", "The magnetic order is undecided, since the lowest states are too close to rank with confidence."]}, "run_times": {"this_property": ["r²SCAN single point with independent-particle optics (7 atoms, 864 k-points, 112 bands, k·p interpolation between the k-points, spin-polarised): 3.3 min on 4 vCPUs (AMD EPYC)."]}}